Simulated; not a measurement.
{"formula": "ScNiSi3", "space_group": "Cmmm", "property": "Bader charges", "method": {"name": "r²SCAN, with Bader's analysis of the density", "program": "our DFT code", "known_error": "In our tests on over 100 crystals, our DFT code's and VASP's mean charges of an element differed by 0.01 e in the median, and by about 0.3 e at most, in perchlorates, where our DFT code's match a calculation with all the electrons."}, "notes": ["Sites are numbered by element in the order of the structure's list, and are given only where an element's atoms differ by 0.05 e or more.", "A Bader charge is not an oxidation state: in a salt it's usually smaller, and in an alloy it also counts how the atoms share the space.", "Our own script averages the atoms' charges, and gives any maximum of the density on a bond between two like atoms of a non-metal or metalloid to those atoms.", "Electrons between the atoms, as in an electride, count as an atom's unless the density has a maximum there."], "structure": {"cell": {"a": 3.84, "b": 20.582, "c": 3.816}, "sites": [["Sc", "4i", 0, 0.1697, 0], ["Ni", "4j", 0, 0.3877, 0.5], ["Si", "4i", 0, 0.443, 0], ["Si", "4j", 0, 0.0573, 0.5], ["Si", "4j", 0, 0.2817, 0.5]], "relaxed_in": "r²SCAN", "starting_structure": "a calculated one from the Materials Project"}, "values": {"mean_charges_e": {"Sc": 1.58, "Ni": -1.24, "Si": -0.11}, "charges_of_unlike_sites_e": {"Si1": 0.2, "Si2": 0.17, "Si3": -0.71}, "mean_basin_volumes_Å3": {"Sc": 11.0, "Ni": 15.2, "Si": 16.4}}, "ground_state": {"method": "r²SCAN", "program": "our DFT code", "energy_above_hull_meV_per_atom": 0, "magnetic_order": "none"}, "run_times": {"this_property": ["Our DFT code, r²SCAN single point with Bader charges (10 atoms, 640 k-points): 23 s on 4 vCPUs (AMD EPYC)."]}}